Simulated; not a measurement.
{"formula": "La5Ru2Pd", "space_group": "I4/mcm", "property": "orbital make-up of the electronic states", "method": {"name": "r²SCAN, with Löwdin's projections of the states", "program": "our DFT code", "known_error": "In our tests on 61 crystals, our DFT code and VASP agreed within 0.05 eV on a centre and 1 point on a share nine times in ten, but another choice of orbitals often changes a share by 10 to 60% of itself, and typically moves a centre by 0.1 eV, or by 0.3 for an early metal's d and 0.7 for a metal's p."}, "notes": ["Our DFT code projects the states on free atoms' orbitals, made orthogonal by Löwdin's method, and our own script averages over energy, so counts and shares are approximate.", "A shell's centre is the mean energy of the middle 80% of its filled states, over all its element's atoms, and its marks are the means around their 10% and 90% points. Its count includes its share of the bonds, so a formally empty shell has one too.", "Energies are from the Fermi level, and states are counted down to −12 eV, or −17 for La 5d. A shell may have gaps between its marks, so its centre is a mean and needn't be a level. Weight in a distant band can pull a mark far out, and the centre too.", "Densities of states are of both spins, and are converged to about 5%, except beside narrow peaks and in dips. Those at the Fermi level are averaged over about 0.1 eV, so beside a steep edge they take in its tail.", "The rest of the states lies in shells that aren't named, such as most elements' outer s, or in no orbital, as between the atoms. Most metals' empty p shells aren't projected on, so their neighbours' counts and shares take in part of that weight.", "The d shell of La is wide enough to take in part of the neighbours' states, so its weight in the filled states and at the Fermi level can be too high.", "The f shell of La is empty in the free atom, so its count is mixed in from other states, and its weight in the filled states and at the Fermi level depends much on the projection."], "structure": {"cell": {"a": 7.859, "c": 13.977}, "sites": [["La", "4c", 0, 0, 0], ["La", "16l", 0.1674, 0.6674, 0.1345], ["Ru", "8h", 0.3588, 0.8588, 0], ["Pd", "4a", 0, 0, 0.25]], "relaxed_in": "r²SCAN", "starting_structure": "a calculated one from the Alexandria database"}, "values": {"filled_shells": {"La 5d": {"electrons_per_atom": 2.1, "centre_eV": -1.9, "lower_mark_eV": -3.2, "upper_mark_eV": -0.3}, "La 4f": {"electrons_per_atom": 0.2, "centre_eV": -1.61, "lower_mark_eV": -2.8, "upper_mark_eV": -0.3}, "Ru 4d": {"electrons_per_atom": 7.4, "centre_eV": -1.98, "lower_mark_eV": -2.9, "upper_mark_eV": -1.1}, "Pd 4d": {"electrons_per_atom": 9.3, "centre_eV": -2.92, "lower_mark_eV": -3.2, "upper_mark_eV": -2.3}}, "states_at_the_fermi_level_per_eV_per_atom": 0.68, "mean_states_per_eV_per_atom_in_ranges_from_the_fermi_level": {"−1.5 to 0 eV": 0.81, "−0.3 to 0 eV": 0.72, "0 to 0.3 eV": 0.78, "0 to 1.5 eV": 1.19}, "shares_at_the_fermi_level_percent": {"La 5d": 65, "Ru 4d": 9, "La 4f": 6, "Pd 4d": 2, "the rest": 17}, "states_at_the_fermi_level_per_eV_per_atom_of_its_element": {"La 5d": 0.71, "La 4f": 0.068, "Ru 4d": 0.25, "Pd 4d": 0.1}}, "ground_state": {"method": "r²SCAN", "program": "our DFT code", "energy_above_hull_meV_per_atom": 44, "magnetic_order": "none"}, "notes_on_the_results": {"notes": ["Within 1.5 eV of the Fermi level the density of states, per eV and atom and averaged over about 0.1 eV, is highest (1.83) at +1.40 eV. Within 1.5 eV of the Fermi level it is lowest (0.44) at −0.90 eV."]}, "run_times": {"this_property": ["Our DFT code, r²SCAN single point with density of states (16 atoms, 5×5×5 k-mesh, 10×10×10 k-mesh for the density of states): 56 s on 16 vCPUs (AMD EPYC)."]}}